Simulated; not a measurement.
{"formula": "RbCu2H3Se2O10", "space_group": "C2/m", "property": "orbital make-up of the electronic states", "method": {"name": "r²SCAN+U (U = 3 eV on Cu), with Löwdin's projections of the states", "program": "our DFT code", "known_error": "In our tests on eleven compounds of Cr to Ni, VASP's U, which acts on other orbitals than our DFT code's, gave the d states 1 to 9 points more of the valence edge, in one made the lowest empty state another band's, and moved the d states' centre up by up to 0.4 eV and the anion's p down by up to 0.6 in the five where those were compared, while another choice of orbitals often changes a share by 10 to 60% of itself."}, "notes": ["Our DFT code projects the states on free atoms' orbitals, made orthogonal by Löwdin's method, and our own script averages over energy, so counts and shares are approximate.", "A shell's centre is the mean energy of the middle 80% of its filled states, over all its element's atoms, and its marks are the means around their 10% and 90% points. Its count includes its share of the bonds, so a formally empty shell has one too.", "What a shell has below the lowest energy that is counted, as in the 2s bands of N, O and F, is left out, so its count can be short.", "Energies are from the valence-band top, and states are counted down to −12 eV, or −17 for Rb 4p. A shell may have gaps between its marks, so its centre is a mean and needn't be a level. Weight in a distant band can pull a mark far out, and the centre too.", "The U lowers the filled states of the shell that it acts on and raises the empty ones, so these figures depend on its size.", "The shares of the highest filled and the lowest empty state are means over any states that are degenerate with them. Those within 0.3 eV can differ, since a flatter band nearby can outweigh that state.", "The rest of the states lies in shells that aren't named, such as most elements' outer s, or in no orbital, as between the atoms. Most metals' empty p shells aren't projected on, so their neighbours' counts and shares take in part of that weight.", "These states are calculated without spin–orbit coupling, which would split Rb 4p and Se 4p.", "The remaining notes are on the crystal's structure and ground state.", "In our tests on ten oxides and oxychlorides of divalent Cu, the gap in r²SCAN with a U missed measured ones by 0.4 eV on average, and was from 1.0 too narrow to 0.4 too wide.", "r²SCAN+U can choose the wrong magnetic order, or give one to a crystal that really has none."], "caution": "The crystal's structure or ground state is in some doubt; see the notes after the results.", "structure": {"cell": {"a": 9.136, "b": 6.482, "c": 8.059, "beta": 115.81}, "sites": [["Rb", "2a", 0, 0, 0], ["Cu", "4f", 0.25, 0.25, 0.5], ["H", "2c", 0, 0, 0.5], ["H", "4i", 0.1895, 0, 0.6993], ["Se", "4i", 0.4308, 0, 0.2235], ["O", "4i", 0.1486, 0, 0.566], ["O", "4i", 0.3161, 0, 0.3349], ["O", "4i", 0.3212, 0, 1.0025], ["O", "8j", 0.0465, 0.2893, 0.2826]], "relaxed_in": "r²SCAN+U (U = 3 eV on Cu)", "starting_structure": "a calculated one from the Materials Project"}, "values": {"filled_shells": {"Rb 4p": {"electrons_per_atom": 6.0, "centre_eV": -7.93, "lower_mark_eV": -8.0, "upper_mark_eV": -7.2}, "Cu 3d": {"electrons_per_atom": 9.2, "centre_eV": -3.22, "lower_mark_eV": -5.4, "upper_mark_eV": -1.2}, "H 1s": {"electrons_per_atom": 0.3, "centre_eV": -6.99, "lower_mark_eV": -7.9, "upper_mark_eV": -4.2}, "Se 4p": {"electrons_per_atom": 1.4, "centre_eV": -5.66, "lower_mark_eV": -6.9, "upper_mark_eV": -3.0}, "O 2p": {"electrons_per_atom": 5.0, "centre_eV": -2.94, "lower_mark_eV": -6.8, "upper_mark_eV": -0.7}}, "shares_within_0.3_eV_of_the_valence_band_top_percent": {"O 2p": 69, "Cu 3d": 28, "the rest": 2}, "shares_within_0.3_eV_of_the_conduction_band_bottom_percent": {"Cu 3d": 71, "O 2p": 22, "Se 4p": 1, "the rest": 6}, "shares_of_the_highest_filled_state_percent": {"O 2p": 66, "Cu 3d": 32, "the rest": 2}, "shares_of_the_lowest_empty_state_percent": {"Cu 3d": 72, "O 2p": 19, "Se 4p": 1, "H 1s": 1, "the rest": 8}, "other_spins_edge_below_the_valence_band_top_eV": 0.15, "other_spins_edge_above_the_conduction_band_bottom_eV": 1.51, "top_and_bottom_have_opposite_spins": false}, "ground_state": {"method": "r²SCAN+U", "program": "our DFT code", "energy_above_hull_meV_per_atom": 0, "magnetic_order": "ferromagnetic", "kind_of_order_is_decided_in_this_method": false}, "notes_on_the_results": {"notes": ["The highest energy at which Rb 4p holds most of the states is −7.85 eV, with no empty range between that and the next filled states.", "The remaining notes are on the crystal's structure and ground state.", "The magnetic order is undecided, since the lowest states are too close to rank with confidence.", "The gap depends on the order: in r²SCAN+U and on the same k-points, another state, with opposed spins and no net moment, has a gap that is 0.26 eV wider.", "The electrons with a U may settle in several states, and this is the lowest that a search found in this cell."]}, "run_times": {"this_property": ["Our DFT code, r²SCAN+U single point with density of states (18 atoms, 5×5×5 k-mesh, 12×12×12 k-mesh for the density of states, spin-polarised): 3.3 min on 16 vCPUs (Intel Xeon)."]}}